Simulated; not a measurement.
{"defect": "interstitial H", "place": "3.8 Å into the amorphous Al₂O₃ from interface 2, the C face, (000-1), of 4H-SiC under Al₂O₃", "stack": "Al₂O₃ on 4H-SiC(0001)", "series": ["interstitial H in a stack of Al₂O₃ on 4H-SiC(0001), by its depth at interface 2, the C face, (000-1), of 4H-SiC under Al₂O₃"], "model": "The clean cell has 285 atoms and is 11.1 × 11.1 Å in the plane. It repeats 12 Å of 4H-SiC and 12 Å of amorphous Al₂O₃, with no vacuum. The cell is a periodic stack of 12 Å of 4H-SiC(0001), at its own r²SCAN lattice in the plane, and 12 Å of amorphous Al₂O₃, of about 3.1 g/cm³. The channel's two faces have 13 Si–O, 7 C–Al, 6 C–O, 2 C–H and 2 Si–H bonds. The film has just enough oxygen to close every shell. The learned potentials NEP89 and PET-MAD melted the film and cooled it over about 90 ps, with restraints that kept the faces' chosen bonds, the layers and a small dipole, and kept it from crystallising. It was chosen from several such quenches for a clean gap and a weak field in the channel, in r²SCAN. r²SCAN made and undid 12 defects in it, to let it settle, and relaxed its atoms and its period. A real interface has many local structures, and this is only one model. The disorder of so small a cell leaves a built-in field of about 0.9 V/nm in the film, in HSE06, which shifts its levels with depth.", "method": "Plane-wave PAW DFT in our DFT code, with waves that fade out about a cutoff of 510 eV and end at 561, the one k-point (¼, ¼, ¼) and 0.01 eV of Gaussian smearing. The meta-GGA r²SCAN and the screened hybrid HSE06 each relaxed all the atoms, at a fixed lattice. The learned potential PET-MAD, which knows no charge, relaxed 138 starts near this site and proposed 32 forms. Rough neutral single points, and then the relaxed states' orbitals, suggested which charges could be stable with the Fermi level between about -1.6 and 3.4 eV on HSE06's scale below. No charge past ±4 was tried, nor past ±2 in a cell that differs from the clean one only by an O atom or an added H. r²SCAN relaxed the likeliest forms, and some that were built by rule, with the charge +1, 0 or −1. In each charge that it held, it also relaxed any new form among the lowest two that another learned potential found from those forms and 32 or more distortions. That search had two rounds, whose starts and forms are counted together, repeats included. The second had more and other distortions, and handed up to twice as many forms to r²SCAN. HSE06 relaxed the lowest of them and further starts, with the charge +1 or −1. Each charge's lowest state was then solved again, in every functional, with a free spin and a search for lower electronic states. A charge counts only if it stays at the defect. Its periodic images are removed by this study's own solution of Komsa and Pasquarello's model, with a Gaussian charge and a fitted dipole between layers of calculated permittivity, lined up at the far atoms. As a check, HSE06 relaxed each state again in a cell of twice the area, without that search. A layer's band edges are calculated apart, in the same functional on a k-mesh, and lined up by the potential at its inner atoms. They are the bulk material's, and lack a thin layer's confinement, though a monolayer's are those of the lone sheet. A crystal's have r²SCAN's shift from spin–orbit coupling, which nothing else has, and a glass's lie in the tails of its bands. No energy has vibrations or temperature.", "known_errors": "Against 10 measured levels of dangling bonds at Si and SiC under SiO₂, HSE06 was 0.58 eV off on average (28% of the gap). That failed our check, as it did no better between like cases than predicting no change. On Si its +1/0 levels were on average 0.31 eV too low (28%), and its 0/−1 levels 0.13 eV too high (12%). On SiC those of a C adatom over a second-layer C, which may not be the measured centre, were 2.01 eV too high (62%). On the hollow site, which was tried afterwards, its +1/0 level was 0.43 eV too low (13%), and its 0/−1 level 0.92 eV too high (28%). Against 46 measured levels of main-group defects in bulk crystals, placed in the middle of such stacks' channels, HSE06 gave a value for 43, and was 0.13 eV off on average (7% of the gap). That missed our marks, but beat predicting no change between like cases. Against 24 measured levels of transition metals placed likewise, HSE06 was 0.18 eV off on average (13% of the gap). That passed our check. Against 9 measured levels in insulators, which are less surely assigned, HSE06 gave a value for 7, and was 0.54 eV off on average (8% of the insulator's calculated gap), mostly too low. That missed our marks, but beat predicting no change between like cases. Against 36 measured valence offsets at insulators, HSE06 was 0.73 eV off on average (36% of their size), mostly too low. That missed our marks, but beat predicting no change between like cases. HSE06's isotropic hyperfine couplings were a median of 22% from 9 measured ones. That missed our marks, but beat predicting no change between like cases. This stack's HSE06 barrier for holes from 4H-SiC into amorphous Al₂O₃, at its (0001) face, is 0.25 eV (14%) under one laboratory's measurement. This stack's HSE06 barrier for electrons from 4H-SiC into amorphous Al₂O₃, at its (0001) face, is 0.89 eV (57%) under one laboratory's measurement. A 4×4 k-mesh moved r²SCAN's formation energies of seven defects by up to 0.03 eV (about 1%) in a stack on Si that is 12 Å wide, and a Si vacancy's by 0.18 eV (about 5%) in one of 11 Å. The search for forms had one round unless the method says two, and it can miss a lower one, above all in a glass. After one round, a harder search put some charge over 0.1 eV lower in r²SCAN in 18 of 70 random defects, by 0.55 eV on average (19% of those formation energies) and up to 1.3. After two, a third round did so in 8 of 50 others, by 0.47 eV on average (23% of those formation energies) and up to 1.0. A state with fewer than two unpaired electrons had our DFT code's light search for lower electronic states, and its standard one lowered none of 180 such states. In 139 defects, VASP's r²SCAN levels on the same structures differed by 0.02 eV on average (0.8% of the first layer's HSE06 gap).", "notes": ["In HSE06 these atoms have left their sites in the clean stack, by up to 1.6 Å: in charge +1, Al183. The energies and levels of such a charge include that rearrangement.", "In HSE06's charge −1 the H is no atom or hydride, but still a proton on an anion, and each electron beyond charge +1 lies on the stack's own atoms beside it.", "The defect may have further levels in its own layer's wider gap, since a charge whose orbital lies in the bands of 4H-SiC can't be kept on it here."], "conventions": "Edges, levels and orbitals count from each functional's own valence edge of 4H-SiC, where that layer comes nearest to the defect. A formation energy has the Fermi level there, and exchanges atoms with H₂ molecules. Atoms keep their numbers in the clean stack. The near atoms' places count from the defect's centre, with z across the layers. Each is at its periodic image nearest that, so a bond may cross the cell's edge. An IAO charge is an atom's charge in our DFT code's intrinsic atomic orbitals. A distortion includes any shift of whole layers against each other, which so small a cell can exaggerate.", "band_edges_eV": {"HSE06": {"4H-SiC": {"valence": 0.0, "conduction": 3.13}, "amorphous Al₂O₃": {"valence": -2.1, "conduction": 3.34}}, "HISS": {"4H-SiC": {"valence": 0.0, "conduction": 3.67}, "amorphous Al₂O₃": {"valence": -2.42, "conduction": 4.08}}, "TASK": {"4H-SiC": {"valence": 0.0, "conduction": 2.96}, "amorphous Al₂O₃": {"valence": -1.9, "conduction": 4.22}}, "r²SCAN": {"4H-SiC": {"valence": 0.0, "conduction": 2.6}, "amorphous Al₂O₃": {"valence": -1.67, "conduction": 2.7}}, "G₀W₀ from HSE06, in the bulk crystal, on HSE06's scale, with no like correction to the defect's levels": {"known_error": "G₀W₀'s edges aren't shown to be better than the hybrids'. It has no vertex terms or vibrations, its gap of Si is 1.41 eV, or 26% over the 1.12 measured at room temperature, and a start from r²SCAN made seven crystals' gaps 6 to 15% narrower.", "4H-SiC": {"valence": -0.68, "conduction": 3.01}}}, "lowest held charges as the Fermi level rises through the gap of 4H-SiC": {"HSE06": ["+1", "−1 (with carriers in a trap beside the site)"], "HISS": ["+1", "−1 (with carriers in a trap beside the site)"], "TASK": ["+1", "−1 (with carriers in a trap beside the site)"], "r²SCAN": ["+1", "−1 (with carriers in a trap beside the site)"]}, "charge_transition_levels": [{"charges": "+1/−1", "calculated": "with carriers in a trap beside the site", "eV": {"HSE06": 0.96, "HISS": 1.31, "TASK": 0.38, "r²SCAN": 0.47}, "against 4H-SiC": {"in the gap": ["HSE06", "HISS", "TASK", "r²SCAN"]}, "in_HSE06": {"both_charges_can_be_the_lowest": true, "mass_weighted_distortion_angstrom_root_u": 21.8, "note": "The two charges differ in their bonds, so the distortion and any relaxation energy include that rebonding, which may have a barrier.", "from the edges of 4H-SiC, eV": {"over_valence": 0.96, "under_conduction": 2.17}, "from the edges of amorphous Al₂O₃, eV": {"over_valence": 3.06, "under_conduction": 2.38}, "eV in a cell of twice the area": 1.01}}], "charges_tried_and_not_held": {"r²SCAN": {"0": "a hole lay in the stack's own filled states, wholly or in part"}}, "agreement_of_the_functionals": {"formation_energies_of_one_sign": "1 of 2"}, "levels_in_a_second_code_eV": {"about": "Single points in VASP 6.6.1, at 600 eV in r²SCAN and 450 eV in HSE06, on the same structures, in the lowest of the spins tried and with no test of where the charge lies, with the same correction, and lined up with our DFT code's band edges by the middle of the clean cell's gap.", "r²SCAN": {"+1/−1": 0.47}, "HSE06": {"+1/−1": 0.99}}, "run_times": ["r²SCAN relaxation in our DFT code, 34 runs (285 to 286 atoms): 49 to 966 s each on 16 vCPUs (AMD EPYC, Intel Xeon, Intel Xeon 6975P-C).", "search of the defect's forms with the learned potential PET-MAD, 2 runs (286 atoms): 772 to 1,692 s each on 16 vCPUs (AMD EPYC).", "r²SCAN single point with a search for lower states in our DFT code, 4 runs (285 to 286 atoms): 80 to 171 s each on 16 vCPUs (AMD EPYC, Intel Xeon 6975P-C).", "r²SCAN rough single points on the proposed forms in our DFT code, 8 runs (286 atoms): 73 to 195 s each on 16 vCPUs (AMD EPYC, AMD EPYC 9755, Intel Xeon).", "relaxations with a learned potential, and not DFT, 4 runs (286 atoms): 12 to 21 s each on one shared H100.", "HSE06 relaxation in our DFT code, 4 runs (285 to 286 atoms): 221 to 544 s each on 16 vCPUs (AMD EPYC, AMD EPYC 9755, Intel Xeon, Intel Xeon 6975P-C).", "HSE06 single point with a search for lower states in our DFT code (285 atoms): 33 s on one H200.", "HSE06 single point with a search for lower states in our DFT code, 2 runs (286 atoms): 452 to 593 s each on 32 vCPUs (AMD EPYC).", "HISS single point with a search for lower states in our DFT code, 2 runs (286 atoms): 553 to 1,258 s each on 32 vCPUs (AMD EPYC, Intel Xeon).", "HISS single point with a search for lower states in our DFT code (285 atoms): 75 s on one H200.", "TASK single point with a search for lower states in our DFT code, 3 runs (285 to 286 atoms): 85 to 318 s each on 16 vCPUs (AMD EPYC, Intel Xeon).", "HSE06 relaxation in our DFT code (570 atoms): 29 s on one H100.", "HSE06 relaxation in our DFT code, 2 runs (571 atoms): 944 to 1,075 s each on 32 vCPUs (AMD EPYC, Intel Xeon)."]}